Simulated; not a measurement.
{"formula": "SrIn2Sn", "space_group": "P2_1/m", "property": "Mössbauer parameters", "of": {"nucleus": "119Sn"}, "method": {"name": "r²SCAN", "program": "dft", "known_error": "In our tests its isomer shifts missed 27 measured ones by 0.12 mm/s on average, and its splittings were typically a quarter off, and too large for tin(II)."}, "notes": ["The parameters are for atoms at rest. Velocities are for the γ ray of 23.87 keV. The splitting has the sign of eQVzz, for the excited level's tabulated quadrupole moment Q of −132 mb (Stone, IAEA, INDC(NDS)-0833, 2021).", "The isomer shift is against CaSnO₃ or SnO₂, from the density at the nucleus by a straight line that is fitted to the measured shifts of 27 sites. How well it ranks similar crystals hasn't been tested.", "Spin–orbit coupling is left out, which can move the gradients at and beside In and Sn. In our tests it moved some heavy elements' by next to nothing, and Bi's in Bi₂Se₃ by over half.", "The remaining notes are on the crystal's structure and ground state.", "r²SCAN puts grey tin, the reference for Sn, about 0.1 eV per atom too far below white tin, the metal (against the real difference in Mehl et al., arXiv:2010.07168). So a metal's formation energy can be about 0.1 eV too high for each Sn atom, as our fit to measured intermetallics also finds, with a wide scatter. That changes its energy above the hull only where elemental Sn is a competing phase."], "structure": {"cell": {"a": 5.102, "b": 4.882, "c": 10.229, "beta": 101.76}, "sites": [["Sr", "2e", 0.1009, 0.25, 0.2076], ["In", "2e", 0.5686, 0.25, 0.9448], ["In", "2e", 0.7423, 0.25, 0.505], ["Sn", "2e", 0.3142, 0.25, 0.6666]], "relaxed_in": "r²SCAN", "starting_structure": "a calculated one from the Alexandria database"}, "values": {"sites": {"Sn": {"isomer_shift_mm_per_s": 2.07, "quadrupole_splitting_mm_per_s": -0.29, "Vzz_1e21_V_per_m2": 3.34, "asymmetry": 0.43, "Vzz_axis": "at 58° to its shortest bond (to In)"}}}, "ground_state": {"method": "r²SCAN", "program": "dft", "energy_above_hull_meV_per_atom": 71, "magnetic_order": "none"}, "notes_on_the_results": {"notes": ["By Löwdin's projections, Sn's valence shell holds 1.30 s and 2.78 p electrons, of which the p orbital along the axis of Vzz holds 0.91 electrons, and the two across it 0.93 each on average. These counts move charge from anions to cations, so they compare only between sites with like neighbours, and to about 0.03 electron. In our tests an imbalance of under 0.2 electron followed the gradient poorly. In a few test crystals an s electron was worth about +3.6 mm/s of shift, and a p electron −0.4."]}, "run_times": {"this_property": ["r²SCAN single point with electric field gradients, 2 runs (8 atoms): 15 s (770 k-points) and 28 s (1,568 k-points) on 16 vCPUs (AMD EPYC).", "r²SCAN single point (8 atoms, 360 k-points): 12 s on 16 vCPUs (AMD EPYC).", "Together these used 15 vCPU-minutes."]}}